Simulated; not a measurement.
{"formula": "Mg4Ag3In", "space_group": "P4/mmm", "property": "plasma frequency and Fermi velocity", "method": {"name": "r²SCAN", "program": "The DFT code and BoltzTraP2 26.3.1", "known_error": "In our tests on 28 metals, its plasma frequencies missed the measured ones by 13% in the median and were mostly too high, most of all in the magnets Fe and FeSn, at 1.7 and 2.6 times the measured."}, "notes": ["BoltzTraP2 interpolated the bands from 320 irreducible k-points. The sums over the Fermi surface are at 300 K, without spin–orbit coupling. The plasma frequency is Drude's, unscreened. All electrons are taken to have one mean free path λ, which isn't calculated. Correlations that make electrons heavier are left out."], "structure": {"cell": {"a": 4.703, "c": 6.884}, "sites": [["Mg", "4i", 0, 0.5, 0.2361], ["Ag", "1a", 0, 0, 0], ["Ag", "1b", 0, 0, 0.5], ["Ag", "1c", 0.5, 0.5, 0], ["In", "1d", 0.5, 0.5, 0.5]], "relaxed_in": "r²SCAN", "starting_structure": "a calculated one from the Alexandria database"}, "values": {"plasma_frequency_eV": 6.97, "rms_fermi_velocity_1e5_m_per_s": 11.6, "resistivity_times_mean_free_path_1e-16_ohm_m2": 12.2, "lowest_plasma_frequency_eV": 6.79, "highest_plasma_frequency_eV": 7.05, "resistivity_times_mean_free_path_along_best_axis_1e-16_ohm_m2": 11.9, "resistivity_times_mean_free_path_along_worst_axis_1e-16_ohm_m2": 12.7}, "ground_state": {"method": "r²SCAN", "program": "dft", "energy_above_hull_meV_per_atom": 10, "magnetic_order": "none"}, "notes_on_the_results": {"notes": ["The plasma frequency is 7.05 eV in the ab plane and 6.79 along c, with a root mean square of 6.97. On their own k-mesh, these sums have 0.26 states per eV and atom at the Fermi level.", "The resistivity times λ is 11.9 × 10⁻¹⁶ Ω m² in the ab plane and 12.7 along c, with a harmonic mean of 12.2."]}, "run_times": {"this_property": ["r²SCAN single point with band energies, 2 runs (8 atoms, 294 k-points): 13 s (bands at 60 k-points) and 16 s (bands at 144 k-points) on 4 vCPUs (AMD EPYC).", "r²SCAN single point with band energies, 3 runs (8 atoms, 294 k-points, bands at 320 k-points): 9 to 10 s each on 16 vCPUs (AMD EPYC), summing to 28 s.", "BoltzTraP2, band interpolation and Boltzmann transport, 3 runs (8 atoms, 6 bands): from 13 s (60 irreducible k-points) to 17 s (320 irreducible k-points) on 4 vCPUs (AMD EPYC), summing to 47 s.", "Together these used 13 vCPU-minutes."]}}